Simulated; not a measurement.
{"formula": "BaSrCu2P2", "space_group": "P-3m1", "property": "plasma frequency and Fermi velocity", "method": {"name": "r²SCAN", "program": "The DFT code and BoltzTraP2 26.3.1", "known_error": "In our tests on 28 metals, its plasma frequencies missed the measured ones by 13% in the median and were mostly too high, most of all in the magnets Fe and FeSn, at 1.7 and 2.6 times the measured."}, "notes": ["BoltzTraP2 interpolated the bands from 1328 irreducible k-points. The sums over the Fermi surface are at 300 K, without spin–orbit coupling. The plasma frequency is Drude's, unscreened. All electrons are taken to have one mean free path λ, which isn't calculated. Correlations that make electrons heavier are left out."], "caution": "Some of these results are doubtful; see the notes after them.", "values": {"plasma_frequency_eV": 1.29, "rms_fermi_velocity_1e5_m_per_s": 3.43, "resistivity_times_mean_free_path_1e-16_ohm_m2": 112, "lowest_plasma_frequency_eV": 0.66, "highest_plasma_frequency_eV": 1.5, "resistivity_times_mean_free_path_along_best_axis_1e-16_ohm_m2": 86.1, "resistivity_times_mean_free_path_along_worst_axis_1e-16_ohm_m2": 278}, "structure": {"cell": {"a": 4.144, "c": 8.866}, "sites": [["Ba", "1a", 0, 0, 0], ["Sr", "1b", 0, 0, 0.5], ["Cu", "2d", "1/3", "2/3", 0.2619], ["P", "2d", "1/3", "2/3", 0.738]], "relaxed_in": "r²SCAN", "starting_structure": "a calculated one from the Open Quantum Materials Database"}, "ground_state": {"method": "r²SCAN", "program": "dft", "energy_above_hull_meV_per_atom": 2, "magnetic_order": "none"}, "notes_on_the_results": {"notes": ["The plasma frequency is 1.50 eV in the ab plane and 0.66 along c, with a root mean square of 1.29. On their own k-mesh, these sums have 0.12 states per eV and atom at the Fermi level.", "The resistivity times λ is 86.1 × 10⁻¹⁶ Ω m² in the ab plane and 278 along c, with a harmonic mean of 112.", "In this method it has few carriers, whose number rests on a slight overlap of the bands, so these figures are only rough."]}, "run_times": {"this_property": ["r²SCAN single point with band energies, 2 runs (6 atoms, 450 k-points): 14 s (bands at 69 k-points) and 25 s (bands at 198 k-points) on 4 vCPUs (AMD EPYC).", "r²SCAN single point with band energies, 5 runs (6 atoms, 450 k-points): from 10 s (bands at 320 k-points) to 19 s (bands at 1,328 k-points) on 16 vCPUs (AMD EPYC), summing to 70 s.", "BoltzTraP2, band interpolation and Boltzmann transport, 4 runs (6 atoms, 5 bands): from 3 s (69 irreducible k-points) to 10 s (1,328 irreducible k-points) on 4 vCPUs, summing to 20 s.", "Together these used 23 vCPU-minutes."]}}